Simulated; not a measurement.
{"formula": "Y3RhGa3Sn2", "space_group": "P-62m", "property": "orbital make-up of the electronic states", "method": {"name": "r²SCAN, with Löwdin's projections of the states", "program": "our DFT code", "known_error": "In our tests on 61 crystals, our DFT code and VASP agreed within 0.05 eV on a centre and 1 point on a share nine times in ten, but another choice of orbitals often changes a share by 10 to 60% of itself, and typically moves a centre by 0.1 eV, or by 0.3 for an early metal's d and 0.7 for a metal's p."}, "notes": ["Our DFT code projects the states on free atoms' orbitals, made orthogonal by Löwdin's method, and our own script averages over energy, so counts and shares are approximate.", "A shell's centre is the mean energy of the middle 80% of its filled states, over all its element's atoms, and its marks are the means around their 10% and 90% points. Its count includes its share of the bonds, so a formally empty shell has one too.", "Energies are from the Fermi level, and states are counted down to −12 eV, or −17 for Y 4d, Ga 4s, Ga 4p, Sn 5s and Sn 5p. A shell may have gaps between its marks, so its centre is a mean and needn't be a level. Weight in a distant band can pull a mark far out, and the centre too.", "Densities of states are of both spins, and are converged to about 5%, except beside narrow peaks and in dips. Those at the Fermi level are averaged over about 0.1 eV, so beside a steep edge they take in its tail.", "The rest of the states lies in shells that aren't named, such as most elements' outer s, or in no orbital, as between the atoms. Most metals' empty p shells aren't projected on, so their neighbours' counts and shares take in part of that weight.", "The d shell of Y is wide enough to take in part of the neighbours' states, so its weight in the filled states and at the Fermi level can be too high.", "These states are calculated without spin–orbit coupling, which would split Sn 5p."], "values": {"filled_shells": {"Y 4d": {"electrons_per_atom": 2.1, "centre_eV": -2.62, "lower_mark_eV": -7.1, "upper_mark_eV": -0.6}, "Rh 4d": {"electrons_per_atom": 8.3, "centre_eV": -2.96, "lower_mark_eV": -4.3, "upper_mark_eV": -1.8}, "Ga 4s": {"electrons_per_atom": 1.1, "centre_eV": -6.97, "lower_mark_eV": -9.7, "upper_mark_eV": -2.7}, "Ga 4p": {"electrons_per_atom": 2.2, "centre_eV": -3.55, "lower_mark_eV": -8.1, "upper_mark_eV": -1.1}, "Sn 5s": {"electrons_per_atom": 1.2, "centre_eV": -8.11, "lower_mark_eV": -9.7, "upper_mark_eV": -4.6}, "Sn 5p": {"electrons_per_atom": 2.9, "centre_eV": -2.89, "lower_mark_eV": -6.2, "upper_mark_eV": -1.3}}, "states_at_the_fermi_level_per_eV_per_atom": 0.33, "mean_states_per_eV_per_atom_in_ranges_from_the_fermi_level": {"−1.5 to 0 eV": 0.38, "−0.3 to 0 eV": 0.23, "0 to 0.3 eV": 0.45, "0 to 1.5 eV": 0.55}, "shares_at_the_fermi_level_percent": {"Y 4d": 44, "Rh 4d": 17, "Ga 4p": 16, "Ga 4s": 8, "Sn 5p": 8, "Sn 5s": 3, "the rest": 4}, "states_at_the_fermi_level_per_eV_per_atom_of_its_element": {"Y 4d": 0.45, "Rh 4d": 0.51, "Ga 4s": 0.08, "Ga 4p": 0.16, "Sn 5s": 0.04, "Sn 5p": 0.11}}, "structure": {"cell": {"a": 7.241, "c": 4.32}, "sites": [["Y", "3f", 0.3893, 0, 0], ["Rh", "1a", 0, 0, 0], ["Ga", "3g", 0.7795, 0, 0.5], ["Sn", "2d", "1/3", "2/3", 0.5]], "relaxed_in": "r²SCAN", "starting_structure": "a calculated one from the Alexandria database"}, "ground_state": {"method": "r²SCAN", "program": "our DFT code", "energy_above_hull_meV_per_atom": 44, "magnetic_order": "none"}, "notes_on_the_results": {"notes": ["Within 1.5 eV of the Fermi level the density of states, per eV and atom and averaged over about 0.1 eV, is highest (0.68) at −1.35 eV. Within 1.5 eV of the Fermi level it is lowest (0.20) at −0.35 eV."]}, "run_times": {"this_property": ["Our DFT code, r²SCAN single point with density of states (9 atoms, 288 k-points, 1,815-point k-mesh for the density of states): 25 s on 16 vCPUs (AMD EPYC)."]}}